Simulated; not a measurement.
{"formula": "ZnIn2GeO6", "space_group": "R3", "property": "infrared spectrum", "method": {"name": "r²SCAN, from the harmonic vibrations at Γ and the Born charges", "program": "dft", "known_error": "In our tests of r²SCAN on 200 measured infrared and Raman lines of 41 crystals, half of the frequencies were within 1.6% and nine in ten within 7%, soft ones worst, but no intensity was compared with a measurement."}, "notes": ["By symmetry, the optical modes are 9A + 9E, seen in both Raman and infrared spectra.", "Only a few kinds of bond are examined in naming a mode's motion, so it may also stretch others.", "The lines are at their harmonic, transverse frequencies. Stability away from Γ wasn't calculated. Intensities are areas, averaged over directions and for a mole of the formula as it's written. A relative one has the largest as 100. Brackets give the direction of the field that is absorbed. Only the main shares of the kinetic energy are given.", "The remaining notes are on the crystal's structure and ground state.", "The gap of an oxide of Zn, Cd, In or tetravalent Sn in r²SCAN is often half the real one."], "structure": {"cell": {"a": 5.274, "c": 13.934}, "sites": [["Zn", "3a", 0, 0, 0], ["In", "3a", 0, 0, 0.2237], ["In", "3a", 0, 0, 0.7317], ["Ge", "3a", 0, 0, 0.5191], ["O", "9b", 0.0188, 0.726, 0.6114], ["O", "9b", 0.0468, 0.34, 0.1192]], "relaxed_in": "r²SCAN", "starting_structure": "a calculated one from the Alexandria database"}, "values": {"infrared_active_lines": 18, "strongest_line_cm-1": 453, "its_intensity_km_per_mol": 2636, "total_intensity_km_per_mol": 6994, "highest_polar_longitudinal_frequency_cm-1": 674, "lines": [{"frequency_cm-1": 108, "symmetry": "A (∥ c)", "relative_intensity": 5, "raman_active": true, "kinetic_energy": "Zn 56%, In 27%"}, {"frequency_cm-1": 162, "symmetry": "A (∥ c)", "relative_intensity": 0, "raman_active": true, "kinetic_energy": "In 59%, Zn 26%"}, {"frequency_cm-1": 174, "symmetry": "E (⊥ c)", "relative_intensity": 0, "raman_active": true, "kinetic_energy": "In 56%, Zn 36%"}, {"frequency_cm-1": 193, "symmetry": "E (⊥ c)", "relative_intensity": 1, "raman_active": true, "kinetic_energy": "In 47%, Zn 39%"}, {"frequency_cm-1": 213, "symmetry": "A (∥ c)", "relative_intensity": 25, "raman_active": true, "kinetic_energy": "In 51%, O 40%"}, {"frequency_cm-1": 241, "symmetry": "E (⊥ c)", "relative_intensity": 12, "raman_active": true, "kinetic_energy": "O 47%, In 28%, Ge 23%"}, {"frequency_cm-1": 296, "symmetry": "E (⊥ c)", "relative_intensity": 4, "raman_active": true, "kinetic_energy": "O 67%, Ge 19%"}, {"frequency_cm-1": 345, "symmetry": "A (∥ c)", "relative_intensity": 25, "raman_active": true, "kinetic_energy": "Ge 52%, O 36%"}, {"frequency_cm-1": 345, "symmetry": "E (⊥ c)", "relative_intensity": 40, "raman_active": true, "kinetic_energy": "O 85%"}, {"frequency_cm-1": 401, "symmetry": "E (⊥ c)", "relative_intensity": 16, "raman_active": true, "kinetic_energy": "O 92%"}, {"frequency_cm-1": 426, "symmetry": "A (∥ c)", "relative_intensity": 0, "raman_active": true, "kinetic_energy": "O 98%"}, {"frequency_cm-1": 453, "symmetry": "E (⊥ c)", "relative_intensity": 100, "raman_active": true, "kinetic_energy": "O 83%", "motion": "stretches Ge–O and Zn–O"}, {"frequency_cm-1": 476, "symmetry": "A (∥ c)", "relative_intensity": 19, "raman_active": true, "kinetic_energy": "O 96%"}, {"frequency_cm-1": 531, "symmetry": "E (⊥ c)", "relative_intensity": 5, "raman_active": true, "kinetic_energy": "O 97%"}, {"frequency_cm-1": 536, "symmetry": "A (∥ c)", "relative_intensity": 7, "raman_active": true, "kinetic_energy": "O 98%", "motion": "stretches Ge–O and Zn–O"}, {"frequency_cm-1": 612, "symmetry": "A (∥ c)", "relative_intensity": 0, "raman_active": true, "kinetic_energy": "O 100%"}, {"frequency_cm-1": 634, "symmetry": "E (⊥ c)", "relative_intensity": 2, "raman_active": true, "kinetic_energy": "O 98%"}, {"frequency_cm-1": 663, "symmetry": "A (∥ c)", "relative_intensity": 1, "raman_active": true, "kinetic_energy": "O 99%", "motion": "stretches Ge–O and Zn–O"}]}, "ground_state": {"method": "r²SCAN", "program": "dft", "energy_above_hull_meV_per_atom": 45, "magnetic_order": "none"}, "notes_on_the_results": {"notes": ["The Born charges, as means over directions and each element's atoms, are 2.42 for Zn, 3.36 for In, 4.04 for Ge and −2.20 for O. A line's dipole needn't follow from the mean Born charges, since their principal values run from −2.79 to −1.62 for O."]}, "run_times": {"this_property": ["r²SCAN DFPT Γ-point phonons, permittivity and Born charges with their ground state (10 atoms, 5×5×5 k-mesh, further k-points of its own for the field's response): 45 s on 16 vCPUs (Intel Xeon)."]}}